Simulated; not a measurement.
{"formula": "Sc2SnAs", "space_group": "Cmcm", "property": "optical response and colour of a metal", "method": {"name": "r²SCAN", "program": "dft", "known_error": "In our tests on 21 metals, its reflectance near 633 nm missed the measured one by 4 percentage points in the median, but by 19 to 28 in copper, TiN and AuAl₂, and in an earlier test by 38 in VN."}, "notes": ["The spectrum is that of independent particles, without local fields or spin–orbit coupling. The free electrons' damping isn't calculated, but taken as 0.1 eV. The transitions between bands are smeared by 0.1 eV, and their lifetimes, which would smooth peaks and dips, are left out.", "A reflectance is a flat surface's at normal incidence, and the colour is that of its mirror reflection in daylight. They and ε are means over polarisations. The film is free-standing and has that mean ε, and the sunlight is AM1.5G. The sphere is far smaller than the wavelength, and a value for a range is a mean over photon energy. The dip is the lowest clear local minimum from 390 to 750 nm, and its place is only rough.", "The lowest plasmon is taken as the first energy at which ε₁ rises through zero with an ε₂ under 2, or under 5 if that zero is sharp. The strongest peak of energy loss can lie far higher. Over 8 eV ε₁ often grazes zero, so the plasmon can be many eV wide, and another zero could have counted. Its energy hasn't been tested against measurement."], "values": {"unscreened_plasma_energy_of_free_electrons_eV": 2.89, "least_unscreened_plasma_energy_over_polarisations_eV": 2.3, "polarisation_of_plasmon_and_onset": "along c", "lowest_plasmon_eV": 15.76, "interband_onset_eV": null, "reflectance_percent": {"450 nm": 42, "550 nm": 45, "633 nm": 46, "650 nm": 46}, "permittivity_at_633_nm": {"ε1": 9.4, "ε2": 16}, "dip_in_reflectance": {"wavelength_nm": 470, "reflectance_percent": 41}, "interband_ε2": {"0.5 eV": 23, "0.75 eV": 15, "1 eV": 13, "1.25 eV": 14, "1.5 eV": 13, "2 eV": 16, "3 eV": 15, "5 eV": 9.1}, "colour_CIELAB": {"L*": 73, "a*": 1, "b*": 3, "C*": 4}, "sunlight_absorbed_by_an_opaque_piece_percent": 55, "daylight_through_a_10_nm_film_percent": 28, "width_of_hyperbolic_range_eV": 0.0, "absorption_of_a_small_sphere_in_water_um2_per_um3": {"400 to 700 nm": 12, "700 to 1350 nm": 5.4}, "mean_interband_ε2_from_800_to_2500_nm": 15}, "structure": {"cell": {"a": 4.074, "b": 21.795, "c": 4.018}, "sites": [["Sc", "4c", 0, 0.0673, 0.25], ["Sc", "4c", 0, 0.3099, 0.25], ["Sn", "4c", 0, 0.45, 0.25], ["As", "4c", 0, 0.1882, 0.25]], "relaxed_in": "r²SCAN", "starting_structure": "a guess, made by putting other elements into a known structure and scaling its cell"}, "ground_state": {"method": "r²SCAN", "program": "dft", "energy_above_hull_meV_per_atom": 51, "magnetic_order": "none"}, "notes_on_the_results": {"notes": ["The free electrons' plasma energy is 2.89 eV (2.5 along a, 2.3 along b and 3.7 along c). The plasmon is given for light polarised along c, where the crystal conducts best. That polarisation's ε₁ first rises through zero at 0.84 eV, but with an ε₂ of 11 that is too damped to count as a plasmon. The lowest zero that is sharp, or has little loss, is the plasmon at 15.76 eV.", "Up to 8 eV, the mean ε₂ of the transitions between bands has local peaks of 17 at 2.1 eV and 16 at 3.2 eV. For light polarised along c, the ε₂ of the transitions between bands is already over 1 at 0.3 eV, the lowest energy that is looked at, so no onset is given. A clear window, in which it stays under 1 just above the plasmon, is looked for only where the plasmon lies under 5 eV.", "At 633 nm, depending on the polarisation, it reflects 44% along a, 51% along b and 44% along c, a contrast of 7 points.", "The absorption of a small sphere of it in water has no strong, clear peak between 0.5 and 5 eV, but rises to 54 μm² per μm³ by 5 eV. The sphere's plasmon needs ε₁ near −3.5 and a small ε₂.", "From 0.31 eV to 0.83 eV, ε₁ is negative for one polarisation and positive for another, and that is the widest of several such stretches. But to count as hyperbolic it has to be larger in size than ε₂ in both, and no such range is 0.05 eV wide. Within that stretch it comes nearest at 0.41 eV, where ε is −20 + 34i along a, 17 + 38i along b and −57 + 28i along c."]}, "run_times": {"this_property": ["r²SCAN single point with independent-particle optics (8 atoms, 324 k-points, 123 bands, k·p interpolation between the k-points): 1.9 min on 4 vCPUs (AMD EPYC)."]}}